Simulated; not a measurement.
{"formula": "Sr4Nb2O9", "space_group": "P6_3/m", "property": "elastic stiffness", "method": {"name": "r²SCAN, from the stresses under strains of about 1% with the atoms relaxed, at 0 K", "program": "dft", "known_error": "In our tests of r²SCAN on semiconductors and insulators without moments, the bulk modulus was typically 6% from the measured one (167 crystals), and the shear modulus 4%, mostly too high (57)."}, "notes": ["The constants are the independent ones, in Voigt's notation, with x along a and y in the plane of a and b.", "The first three moduli are a polycrystal's, as Hill's means of Reuss's and Voigt's bounds, and they give the sound speeds and the Debye temperature. The hydrostatic bulk modulus is a single crystal's, in the limit of zero pressure. The minimum conductivity is Cahill's estimate of what vibrations alone would carry in the same solid fully disordered, at high temperature, and isn't the crystal's.", "An elastically stable crystal can still have unstable vibrations.", "The remaining notes are on the crystal's structure and ground state.", "In a wide-gap oxide of Ti, V, Nb, Ta, Mo or W, the gap in r²SCAN is typically 0 to 15% below the measured edge of absorption, by our tests."], "structure": {"cell": {"a": 5.883, "c": 15.692}, "sites": [["Sr", "2a", 0, 0, 0.25], ["Sr", "2b", 0, 0, 0], ["Sr", "4f", "1/3", "2/3", 0.1389], ["Nb", "4f", "1/3", "2/3", 0.6542], ["O", "6h", 0.448, 0.0374, 0.25], ["O", "12i", 0.0826, 0.3501, 0.6032]], "relaxed_in": "r²SCAN", "starting_structure": "a calculated one from the Materials Project"}, "values": {"bulk_modulus_GPa": 94.1, "shear_modulus_GPa": 43.4, "young_modulus_GPa": 113, "poisson_ratio": 0.3, "elastically_stable": true, "elastic_constants_GPa": {"C11": 180, "C12": 88.2, "C13": 57.8, "C33": 114, "C44": 41.3}, "density_g_per_cm3": 4.8, "hydrostatic_bulk_modulus_GPa": 90.1, "bulk_modulus_bounds_GPa": [90.1, 98.0], "shear_modulus_bounds_GPa": [43.0, 43.8], "universal_anisotropy_index": 0.18, "bulk_over_shear_modulus": 2.17, "young_moduli_along_x_y_z_GPa": [128, 128, 88.9], "linear_compressibilities_along_x_y_z_per_TPa": [2.35, 2.35, 6.4], "longitudinal_sound_speed_km_per_s": 5.62, "transverse_sound_speed_km_per_s": 3.0, "mean_sound_speed_km_per_s": 3.36, "debye_temperature_K": 399, "minimum_lattice_thermal_conductivity_W_per_m_K": 1.0}, "ground_state": {"method": "r²SCAN", "program": "dft", "energy_above_hull_meV_per_atom": 0, "magnetic_order": "none"}, "notes_on_the_results": {"notes": ["The remaining notes are on the crystal's structure and ground state.", "The crystal's relaxation began in space group P-1 with 30 atoms in the primitive cell, and ended within 0.03 Å of the higher symmetry of space group P6_3/m."]}, "run_times": {"this_property": ["r²SCAN relaxation in a fixed cell for the elastic constants (30 atoms, 40 k-points, 6 steps): 4 s on one H100 GPU.", "r²SCAN relaxation in a fixed cell for the elastic constants, 12 runs (30 atoms, 40 k-points): from 47 s (1 step) to 3.7 min (6 steps) on 4 vCPUs, summing to 22 min.", "Together these used 88 vCPU-minutes and 4 s of an H100."]}}